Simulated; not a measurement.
{"formula": "MgGa2F6", "space_group": "C2/c", "property": "effective masses", "method": {"name": "r²SCAN without spin–orbit coupling or phonons, as the bare bands' conductivity masses, averaged over each edge's carriers at 300 K", "program": "The DFT code and BoltzTraP2 26.3.1", "known_error": "In our tests against HSE06 with spin–orbit coupling, r²SCAN's mean masses were 8% off for the electrons of 12 semiconductors and 13% off for the holes of nine, which were mostly too light."}, "notes": ["A carrier's mass is the harmonic mean over directions.", "The distance to the next band is the least at one k-point, among the states within 0.1 eV of the edge.", "Coordinates of k are in the reciprocal axes of the conventional cell.", "The remaining notes are on the crystal's structure and ground state.", "The gap of a halide in r²SCAN is typically 25 to 35% too narrow, by our tests."], "values": {"electron_mass_mₑ": 0.77, "electron_masses_by_direction_mₑ": {"at 27° from [101]": 0.66, "along b": 0.72, "at 27° from [10−1]": 0.99}, "electron_density_of_states_mass_mₑ": 0.75, "effective_density_of_conduction_states_at_300_K_per_cm3": 1.6e+19, "conduction_bottom_at": "zone-boundary point k = (1, 0, 0)", "distance_to_the_next_conduction_band_eV": 1.13, "hole_mass_mₑ": 1.8, "hole_masses_by_direction_mₑ": {"along b": 0.84, "at 5° from c": 2.5, "at 5° from the normal to the bc plane": 29}, "hole_density_of_states_mass_mₑ": 3.7, "effective_density_of_valence_states_at_300_K_per_cm3": 1.8e+20, "valence_top_at": "Γ", "distance_to_the_next_valence_band_eV": 0.81}, "structure": {"cell": {"a": 14.143, "b": 8.309, "c": 4.735, "beta": 107.28}, "sites": [["Mg", "4e", 0, 0.121, 0.25], ["Ga", "8f", 0.1977, 0.151, 0.8464], ["F", "8f", 0.0816, 0.0764, 0.9839], ["F", "8f", 0.095, 0.2447, 0.5397], ["F", "8f", 0.2571, 0.4413, 0.4581]], "relaxed_in": "r²SCAN", "starting_structure": "a calculated one from the Alexandria database"}, "ground_state": {"method": "r²SCAN", "program": "dft", "energy_above_hull_meV_per_atom": 94, "magnetic_order": "none"}, "run_times": {"this_property": ["r²SCAN single point with band energies, 5 runs (18 atoms, 36 k-points): from 8 s (bands at 56 k-points) to 25 s (bands at 320 k-points) on 16 vCPUs (AMD EPYC), summing to 99 s.", "BoltzTraP2, band interpolation and Boltzmann transport (18 atoms, 3 bands, 557 irreducible k-points): 5 s on 4 vCPUs (AMD EPYC).", "Together these used 27 vCPU-minutes."]}}